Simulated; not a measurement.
{"formula": "IrSbSe", "space_group": "Pca2_1", "property": "refractive index and optical absorption", "method": {"name": "r²SCAN by independent particles, moved to HSE06's gap, without excitons, local fields, phonons or spin–orbit coupling", "program": "dft", "known_error": "In our tests on 54 crystals with direct gaps over 1.2 eV, it missed the refractive index measured below the gap by 3% on average, while Abbe numbers were about a quarter too high, and absorption near the edge was often only half the measured."}, "notes": ["If p, d or f levels of Ir and Sb form a band edge, spin–orbit coupling mixes them, which can brighten a weak or forbidden transition, though not one that parity forbids.", "The onsets share the error of HSE06's gap. In our tests on nine compounds of Pd, Pt or Ir without moments, none an oxide, fluoride or chloride, HSE06 missed the measured gap by 0.3 eV on average, either way.", "Coordinates of k are in the reciprocal axes of the conventional cell."], "caution": "Some of these results are doubtful; see the notes after them.", "structure": {"cell": {"a": 6.232, "b": 6.229, "c": 6.227}, "sites": [["Ir", "4a", 0.0024, 0.2448, 0], ["Sb", "4a", 0.1227, 0.6282, 0.1224], ["Se", "4a", 0.1212, 0.1269, 0.3791]], "relaxed_in": "r²SCAN", "starting_structure": "a calculated one from the Alexandria database"}, "values": {"refractive_index_at_long_wavelengths": 3.78, "electronic_permittivity": 14.3, "refractive_index_at_589_nm": 4.67, "refractive_index_at_589_nm_by_polarisation": {"along a": 4.6, "along b": 4.7, "along c": 4.7}, "birefringence_at_long_wavelengths": 0.012, "birefringence_at_589_nm": 0.097, "abbe_number": null, "onset_of_direct_absorption_at_1_per_μm_eV": 2.03, "onset_above_band_gap_eV": 0.48, "onset_of_direct_absorption_at_10_per_μm_eV": 2.34, "direct_absorption_at_589_nm_per_μm": 3.0, "efficiency_of_an_ideal_solar_cell_0.5_μm_thick_by_direct_absorption_percent": 16.0}, "ground_state": {"method": "r²SCAN", "program": "dft", "energy_above_hull_meV_per_atom": 0, "magnetic_order": "none"}, "notes_on_the_results": {"notes": ["Every transition is moved up by 0.42 eV, which makes the least direct gap 1.98 eV, as in HSE06. The band gap in HSE06 is 1.55 eV, and without phonons nothing is absorbed between the two.", "The transition across r²SCAN's least direct gap, at a point near k = (0, 0.18, 0), is weak: its Kane energy 2|p|²/m is 0.16 eV, as a mean over polarisations (0.49 along a, 0.00 along b and 0.00 along c). The first transition at that point whose mean Kane energy is 1 eV or more lies 1.13 eV higher.", "The polarisations' onsets lie close together: their spread, from where one reaches 1 per μm to where all do, is 0.05 eV.", "Up to 9 eV, the mean ε₂, smoothed by 0.1 eV, has a peak of 24 at 3.5 eV.", "Light of 589 nm lies above the direct gap, so the index there is the real part of a complex one, which we haven't tested and which can change fast with the wavelength. The mean index rises by 0.6169 from 656 to 486 nm, for an Abbe number of 6.0, which doesn't count, since the crystal absorbs at or near those wavelengths.", "Sunlight (AM1.5G) offers 27.4 mA/cm² above the band gap of 1.55 eV, of which a film 500 nm thick on a mirror, with no reflection at its front, absorbs 14.1 by direct transitions. With only the radiative loss of a perfect absorber with that gap, a film's efficiency would be 16.0%. With so indirect a gap a real film also absorbs with a phonon's help, as silicon does, and could be far more efficient.", "The remaining notes are on the crystal's structure and ground state.", "Without spin–orbit coupling, a narrow gap in r²SCAN of a compound of Sb, Te, Hg or Tl can be too wide as well as too narrow."]}, "run_times": {"this_property": ["HSE06 single point with band energies (12 atoms, 54 k-points, bands at 12 k-points): 48 s on 16 vCPUs (AMD EPYC).", "r²SCAN single point with independent-particle optics (12 atoms, 96 k-points, 48-point k-mesh for the optics, 163 bands, k·p interpolation between the k-points): 77 s on 4 vCPUs (AMD EPYC).", "r²SCAN single point with independent-particle optics (12 atoms, 96 k-points, 1 k-point for the optics, 40 empty bands): 34 s on 4 vCPUs (AMD EPYC).", "Together these used 20 vCPU-minutes."]}}